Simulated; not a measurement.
{"formula": "Cu2HgSnSe2S2", "space_group": "Fmm2", "property": "band gap", "method": {"name": "HSE06, without phonons or spin–orbit coupling, but for the values that name the coupling", "program": "dft", "known_error": "In our tests on 80 compounds of Cu or Ag, HSE06 missed the measured gap by 0.35 eV on average, and was usually too narrow."}, "notes": ["The change that spin–orbit coupling makes to the gap is from HSE06 made self-consistent with it."], "values": {"band_gap_eV": 0.54, "gap_type": "direct", "valence_top_at": "Γ", "conduction_bottom_at": "Γ", "least_direct_gap_eV": 0.54, "band_gap_with_spin_orbit_eV": 0.5, "least_direct_gap_with_spin_orbit_eV": 0.5}, "structure": {"cell": {"a": 8.085, "b": 8.092, "c": 11.226}, "sites": [["Cu", "8b", 0.25, 0.25, 0], ["Hg", "4a", 0, 0, 0.2313], ["Sn", "4a", 0, 0, 0.7334], ["Se", "8c", 0, 0.2435, 0.8793], ["S", "8d", 0.2387, 0, 0.5965]], "relaxed_in": "r²SCAN", "starting_structure": "a calculated one from the Open Quantum Materials Database"}, "ground_state": {"method": "r²SCAN", "program": "dft", "energy_above_hull_meV_per_atom": 25, "band_gap_eV": 0.07, "band_gap_with_spin_orbit_eV": 0.0, "magnetic_order": "none"}, "run_times": {"this_property": ["HSE06 single point with band energies, 2 runs (8 atoms, 75 k-points): 25 s (bands at 3 k-points) and 44 s (bands at 4 k-points) on 16 vCPUs.", "HSE06 single point (8 atoms, 75 k-points): 39 s on 16 vCPUs (AMD EPYC).", "HSE06+SOC single point with band energies, 4 runs (8 atoms, 75 k-points): from 2.4 min (bands at 2 k-points) to 3.4 min (bands at 10 k-points) on 32 vCPUs (AMD EPYC), summing to 12 min.", "Together these used 6.7 vCPU-hours."]}}